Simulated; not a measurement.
{"formula": "Mn6Ni16Si7", "space_group": "Fm-3m", "property": "electric field gradients and quadrupole couplings", "method": {"name": "r²SCAN", "program": "our DFT code", "known_error": "In our tests on 74 crystals, none a known magnet or with a U, 83 quadrupole couplings lay typically 10% from the measured ones, but small ones can be far off, and in four salts with nearly degenerate d orbitals Fe's Mössbauer splittings were mostly 1.6 to 3 times too large."}, "notes": ["The gradients are for atoms at rest. Vzz is the tensor's principal value of largest size. A coupling is the size of eQVzz/h, for the isotope's tabulated quadrupole moment Q (Stone, IAEA, INDC(NDS)-0833, 2021). A site's number counts its element's sites in the structure's order.", "The remaining notes are on the crystal's structure and ground state.", "r²SCAN can give a metal moments that are too large, or that the real one lacks, and can choose the wrong order."], "caution": "Some of these results are doubtful; see the notes after them.", "structure": {"cell": {"a": 11.044}, "sites": [["Mn", "24e", 0.3007, 0, 0], ["Ni", "32f", 0.1179, 0.1179, 0.1179], ["Ni", "32f", 0.3337, 0.3337, 0.3337], ["Si", "4a", 0, 0, 0], ["Si", "24d", 0, 0.25, 0.25]], "relaxed_in": "r²SCAN", "starting_structure": "a measured one from the Crystallography Open Database"}, "values": {"sites": {"Mn": {"Vzz_1e21_V_per_m2": 3.23, "asymmetry": 0.0, "Vzz_axis": "along ⟨100⟩", "isotope": "55Mn", "quadrupole_coupling_size_MHz": 25.8, "highest_NQR_line_MHz": 7.74}, "Ni1": {"Vzz_1e21_V_per_m2": -1.0, "asymmetry": 0.28, "isotope": "61Ni", "quadrupole_coupling_size_MHz": 3.92, "highest_NQR_line_MHz": 1.99}, "Ni2": {"Vzz_1e21_V_per_m2": 0.45, "asymmetry": 0.13, "isotope": "61Ni", "quadrupole_coupling_size_MHz": 1.76, "highest_NQR_line_MHz": 0.882}, "Si1": {"Vzz_1e21_V_per_m2": -0.32, "asymmetry": 0.0}, "Si2": {"Vzz_1e21_V_per_m2": -3.97, "asymmetry": 0.16}}}, "ground_state": {"method": "r²SCAN", "program": "our DFT code", "energy_above_hull_meV_per_atom": 0, "magnetic_order": "antiferromagnetic"}, "notes_on_the_results": {"notes": ["Among the atoms of Mn, Vzz lies along 3 different directions.", "By Löwdin's projections, Mn's d orbitals hold 5.51 electrons, and dxy + dx²−y² − (dxz + dyz)/2 − dz² is +0.04, with z along the axis of Vzz. These counts move charge from anions to cations, so they compare only between sites with like neighbours, and to about 0.03 electron. A positive imbalance makes Vzz more positive, but uneven p orbitals, which aren't counted, often outweigh it.", "The gradient at Ni1 and Ni2 is less sure than the known error says. In our repeats of gradients over 0.3 × 10²¹ V/m² that passed our other checks, our DFT code's and VASP's sizes differed by over a quarter at 17 of 48 sites of Ni and 12 of 44 of Ir, against 4% of all others.", "At Ni1, Ni2, Si1 and Si2, a coarser mesh of k-points may change the gradient by up to a quarter, or by 0.04 × 10²¹ V/m² where it is small.", "The gradients are those of the magnetic state, whose order, uneven filling of the orbitals or slight distortion can give a site a gradient or an asymmetry that the structure's symmetry forbids. Where it makes a site's atoms differ, the largest is given. Vzz runs from −3.97 to −3.57 at Si2. An NQR line leaves out the hyperfine field of that order, which would split it.", "The remaining notes are on the crystal's structure and ground state.", "In its magnetic order, a distortion shifts atoms by up to 0.05 Å, which is averaged out in the structure that is given."]}, "run_times": {"this_property": ["Our DFT code, r²SCAN single point with electric field gradients, 2 runs (58 atoms, spin-polarised): 3.4 min (96 k-points) and 5.3 min (150 k-points) on 16 vCPUs (AMD EPYC).", "Our DFT code, r²SCAN single point (58 atoms, 150 k-points, spin-polarised): 7.8 min on 16 vCPUs (AMD EPYC).", "Together these used 4.4 vCPU-hours."]}}